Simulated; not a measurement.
{"formula": "InF", "space_group": "Pbcm", "property": "orbital make-up of the electronic states", "method": {"name": "r²SCAN+rVV10, with Löwdin's projections of the states", "program": "our DFT code", "known_error": "In our tests on 61 crystals, our DFT code and VASP agreed within 0.05 eV on a centre and 1 point on a share nine times in ten, but another choice of orbitals often changes a share by 10 to 60% of itself, and typically moves a centre by 0.1 eV, or by 0.3 for an early metal's d and 0.7 for a metal's p."}, "notes": ["Our DFT code projects the states on free atoms' orbitals, made orthogonal by Löwdin's method, and our own script averages over energy, so counts and shares are approximate.", "A shell's centre is the mean energy of the middle 80% of its filled states, over all its element's atoms, and its marks are the means around their 10% and 90% points. Its count includes its share of the bonds, so a formally empty shell has one too.", "What a shell has below the lowest energy that is counted, as in the 2s bands of N, O and F, is left out, so its count can be short.", "Energies are from the valence-band top, and states are counted down to −12 eV, or −17 for In 5s. A shell may have gaps between its marks, so its centre is a mean and needn't be a level. Weight in a distant band can pull a mark far out, and the centre too.", "The shares of the highest filled and the lowest empty state are means over any states that are degenerate with them. Those within 0.3 eV can differ, since a flatter band nearby can outweigh that state.", "The rest of the states lies in shells that aren't named, such as most elements' outer s, or in no orbital, as between the atoms.", "These states are calculated without spin–orbit coupling, which would split In 5p."], "caution": "The crystal's structure or ground state is in some doubt; see the notes after the results.", "values": {"filled_shells": {"In 5s": {"electrons_per_atom": 1.5, "centre_eV": -3.31, "lower_mark_eV": -7.6, "upper_mark_eV": -0.9}, "In 5p": {"electrons_per_atom": 0.8, "centre_eV": -4.45, "lower_mark_eV": -7.2, "upper_mark_eV": -1.5}, "F 2p": {"electrons_per_atom": 5.5, "centre_eV": -5.98, "lower_mark_eV": -7.5, "upper_mark_eV": -4.4}}, "shares_within_0.3_eV_of_the_valence_band_top_percent": {"In 5s": 81, "F 2p": 11, "In 5p": 8, "the rest": 1}, "shares_within_0.3_eV_of_the_conduction_band_bottom_percent": {"In 5p": 80, "F 2p": 6, "In 5s": 3, "the rest": 11}, "shares_of_the_highest_filled_state_percent": {"In 5s": 85, "F 2p": 10, "In 5p": 4, "the rest": 1}, "shares_of_the_lowest_empty_state_percent": {"In 5p": 82, "F 2p": 5, "In 5s": 1, "the rest": 12}}, "structure": {"cell": {"a": 5.925, "b": 5.459, "c": 4.642}, "sites": [["In", "4d", 0.234, 0.0083, 0.25], ["F", "4d", 0.3887, 0.6107, 0.25]], "relaxed_in": "r²SCAN+rVV10", "starting_structure": "a calculated one, made by putting other elements into a structure from the Materials Project or the Crystallography Open Database and relaxing it with the learned potential PET-OMat"}, "ground_state": {"method": "r²SCAN+rVV10", "program": "our DFT code", "energy_above_hull_meV_per_atom": 36, "magnetic_order": "none"}, "notes_on_the_results": {"notes": ["The remaining notes are on the crystal's structure and ground state.", "At its size, the gap in r²SCAN+rVV10 is typically 20 to 40% too narrow, by our tests, and can be under half the real one."]}, "run_times": {"this_property": ["Our DFT code, r²SCAN+rVV10 single point with density of states (8 atoms, 210 k-points, 1,200-point k-mesh for the density of states): 17 s on 16 vCPUs (Intel Xeon)."]}}